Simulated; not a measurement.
{"material": "Ir(111) on Si₃N₄(0001) (β-silicon nitride structure)", "family": "metal films on covalent crystals", "design": {"metal": "Ir(111)", "substrate": "Si3N4(0001)"}, "interface": "Ir(111) on Si₃N₄(0001) (β-silicon nitride structure)", "metal_structure": "fcc", "model": "A clean film on a clean face, at 0 K. It is strained to a common cell with at least six of its atoms to a layer, and never to a smaller one or a multiple of that, even where the two lattices match, so it usually meets the face at many different sites. The work of adhesion is the work to part them, or twice the metal's surface energy if that is less. The contact angle follows from it by the Young–Dupré equation.", "method": "r²SCAN+rVV10 with PAW at 450 eV, in the DFT code. The learned potential PET-MAD searched for the face's reconstruction and the film's placing, and DFT relaxed the lowest that it found, with the ceramic's lower half held and the film's outer layers rigid. There is no dipole correction. Each material's crystal and surface energy, and an insulator's band edges, were calculated once beforehand, and aren't among this design's timed runs.", "check_against_measurements": {"summary": "This method failed its check. The work of adhesion was compared with published wetting, mostly read at second hand. Nearly all is of liquid drops, whose works were divided by 0.78, the median ratio of the liquids' measured tensions to the calculated surface energies. On 27 pairs, changes were 0.65 J/m² off, where 0.45 was allowed and predicting none gives 0.61, and the values were 0.7 J/m² too high on average, perhaps because the measured faces were oxidised. Changes of metal on one crystal were 0.44 off, against 0.70, and changes of crystal 0.92, against 0.36. The angle was not scored, and the height and the barrier are unchecked. Only six of the listed crystals were compared, and no film of Sb, Bi or a compound.", "properties": {}}, "known_limit": "The work to part is the strained film's, while the metal's surface energy is the unstrained one. The contact angle, the cap on the work of adhesion and any interface energy therefore mix the two, and may be biased where the strain changes the film's area by over 5%, as it does in this cell. The size of that bias wasn't calculated.", "work_of_adhesion_J_per_m2": 1.99, "work_to_part_J_per_m2": 1.99, "work_to_part_before_sides_relax_J_per_m2": 3.55, "work_to_part_by_PET_MAD_J_per_m2": 1.54, "given_back_as_sides_relax_J_per_m2": {"film": 0.5, "ceramic": 1.07}, "contact_angle_degrees": 108, "metal_surface_energy_J_per_m2": 2.91, "ceramic_surface_energy_mean_of_both_faces_J_per_m2": 3.14, "first_layer_above_highest_ceramic_atom_angstrom": 1.73, "first_layer_to_nearest_ceramic_atom": {"Ir–Si": {"least_angstrom": 2.29, "mean_angstrom": 2.77, "film_atoms": 25, "film_atoms_near_the_least": 13, "near_means_within_angstrom": 0.35}, "Ir–N": {"least_angstrom": 2.0, "mean_angstrom": 2.59, "film_atoms": 25, "film_atoms_near_the_least": 11, "near_means_within_angstrom": 0.35}}, "in_the_top_angstrom_of_a_cell_of_the_bare_face": "4 N and 3 Si", "area_angstrom2": 149.9, "film_principal_strains": [-0.0296, -0.0296], "angle_as_laid_between_film_shortest_in_plane_bond_and_face_shortest_repeat_degrees": 30.0, "k_mesh": [2, 2, 1], "electron_barrier_with_HSE06_edges_eV": 4.18, "ceramic_HSE06_gap_on_its_mesh_eV": 5.77, "barrier_range_over_the_middle_atoms_eV": 0.75, "barrier_definition": "The bulk's HSE06 conduction edge, lined up on the electrostatic potential at the slab's middle atoms, less the slab's r²SCAN+rVV10 Fermi level. The range is the span of those atoms' line-ups. That span is between single sites of a thin, relaxed slab, and isn't the mean's error. In 173 test designs the innermost atoms alone moved the mean by at most about 0.25 eV.", "bulk_HSE06_and_r2SCAN_edges_seconds_on_16_CPUs": 40, "structure_relaxed_by_PET_MAD": {"cell_angstrom": [[-11.393, -6.578, 0.0], [0.0, -13.155, 0.0], [0.0, 0.0, 27.697]], "elements": ["Si", "Si", "Si", "Si", "Si", "Si", "Si", "Si", "Si", "N", "N", "N", "N", "N", "N", "N", "N", "N", "N", "N", "N", "Si", "Si", "Si", "Si", "Si", "Si", "Si", "Si", "Si", "N", "N", "N", "N", "N", "N", "N", "N", "N", "N", "N", "N", "Si", "Si", "Si", "Si", "Si", "Si", "Si", "Si", "Si", "N", "N", "N", "N", "N", "N", "N", "N", "N", "N", "N", "N", "Si", "Si", "Si", "Si", "Si", "Si", "Si", "Si", "Si", "N", "N", "N", "N", "N", "N", "N", "N", "N", "N", "N", "N", "Si", "Si", "Si", "Si", "Si", "Si", "Si", "Si", "Si", "N", "N", "N", "N", "N", "N", "N", "N", "N", "N", "N", "N", "Si", "Si", "Si", "Si", "Si", "Si", "Si", "Si", "Si", "N", "N", "N", "N", "N", "N", "N", "N", "N", "N", "N", "N", "Ir", "Ir", "Ir", "Ir", "Ir", "Ir", "Ir", "Ir", "Ir", "Ir", "Ir", "Ir", "Ir", "Ir", "Ir", "Ir", "Ir", "Ir", "Ir", "Ir", "Ir", "Ir", "Ir", "Ir", "Ir", "Ir", "Ir", "Ir", "Ir", "Ir", "Ir", "Ir", "Ir", "Ir", "Ir", "Ir", "Ir", "Ir", "Ir", "Ir", "Ir", "Ir", "Ir", "Ir", "Ir", "Ir", "Ir", "Ir", "Ir", "Ir", "Ir", "Ir", "Ir", "Ir", "Ir", "Ir", "Ir", "Ir", "Ir", "Ir", "Ir", "Ir", "Ir", "Ir", "Ir", "Ir", "Ir", "Ir", "Ir", "Ir", "Ir", "Ir", "Ir", "Ir", "Ir", "Ir", "Ir", "Ir", "Ir", "Ir", "Ir", "Ir", "Ir", "Ir", "Ir", "Ir", "Ir", "Ir", "Ir", "Ir", "Ir", "Ir", "Ir", "Ir", "Ir", "Ir", "Ir", "Ir", "Ir", "Ir"], "positions_angstrom": [[-9.816, -8.215, 6.086], [-6.018, -14.793, 6.086], [-2.221, -8.215, 6.086], [-7.814, -10.27, 6.134], [-4.016, -3.692, 6.134], [-0.219, -10.27, 6.134], [-4.377, -6.742, 6.392], [-0.58, -13.32, 6.392], [-8.175, -13.32, 6.392], [-6.296, -13.084, 6.286], [-2.498, -6.506, 6.286], [-10.093, -6.506, 6.286], [-1.145, -11.684, 6.015], [-8.74, -11.684, 6.015], [-4.943, -5.106, 6.015], [-4.094, -8.399, 5.941], [-0.297, -1.821, 5.941], [-7.892, -14.976, 5.941], [-8.386, -8.887, 5.5], [-4.589, -15.465, 5.5], [-0.791, -8.887, 5.5], [-2.264, -11.698, 7.413], [-9.859, -11.698, 7.413], [-6.061, -5.12, 7.413], [-4.04, -9.364, 7.425], [-0.243, -2.787, 7.425], [-7.838, -15.942, 7.425], [-5.423, -12.026, 7.339], [-1.625, -5.448, 7.339], [-9.22, -5.448, 7.339], [-5.864, -6.826, 7.454], [-2.066, -13.404, 7.454], [-9.661, -13.404, 7.454], [-9.985, -8.926, 7.655], [-6.187, -15.503, 7.655], [-2.39, -8.926, 7.655], [-6.574, -10.672, 7.339], [-2.776, -4.094, 7.339], [-10.371, -17.249, 7.339], [-3.914, -11.117, 7.194], [-0.117, -4.54, 7.194], [-7.712, -4.54, 7.194], [-9.186, -8.096, 8.875], [-5.388, -14.674, 8.875], [-1.591, -8.096, 8.875], [-7.383, -10.484, 8.875], [-3.586, -3.907, 8.875], [-11.181, -17.062, 8.875], [-6.216, -7.729, 8.875], [-2.419, -14.307, 8.875], [-10.014, -14.307, 8.875], [-5.204, -12.951, 8.875], [-1.406, -6.374, 8.875], [-9.002, -6.374, 8.875], [-1.372, -11.186, 8.875], [-8.967, -11.186, 8.875], [-5.17, -4.609, 8.875], [-4.816, -8.75, 8.875], [-1.019, -2.173, 8.875], [-8.614, -15.328, 8.875], [-7.595, -8.77, 8.875], [-3.797, -2.192, 8.875], [0.0, -8.77, 8.875], [-2.202, -11.66, 10.339], [-9.812, -11.628, 10.295], [-6.023, -5.069, 10.296], [-3.98, -9.242, 10.345], [-0.172, -2.663, 10.332], [-7.754, -15.854, 10.295], [-5.198, -12.014, 10.382], [-1.363, -5.409, 10.345], [-8.97, -5.389, 10.318], [-6.175, -6.783, 10.34], [-2.388, -13.406, 10.377], [-9.912, -13.369, 10.368], [-10.004, -8.496, 10.339], [-6.175, -15.165, 10.356], [-2.362, -8.572, 10.356], [-6.525, -10.92, 10.289], [-2.8, -4.428, 10.33], [-10.402, -17.567, 10.311], [-3.802, -10.988, 10.353], [0.002, -4.382, 10.254], [-7.588, -4.393, 10.208], [-9.088, -8.01, 11.698], [-5.358, -14.708, 11.81], [-1.414, -8.112, 11.707], [-7.382, -10.375, 11.677], [-3.638, -3.98, 11.799], [-11.192, -17.049, 11.785], [-6.163, -7.663, 11.852], [-2.345, -14.38, 11.854], [-9.777, -14.294, 11.838], [-5.505, -12.976, 11.793], [-1.278, -6.391, 11.747], [-8.914, -6.302, 11.733], [-1.435, -11.069, 11.769], [-8.994, -10.906, 11.566], [-5.29, -4.472, 11.728], [-4.765, -8.673, 11.801], [-0.959, -2.295, 11.853], [-8.6, -15.543, 11.762], [-7.526, -8.706, 11.852], [-3.774, -15.398, 11.953], [-11.228, -15.304, 11.935], [-2.258, -11.602, 13.244], [-9.164, -11.456, 13.203], [-5.856, -5.068, 13.242], [-3.892, -8.956, 13.281], [-11.358, -9.087, 13.322], [-7.896, -15.797, 13.331], [-6.821, -12.975, 13.024], [-2.101, -6.273, 13.276], [-9.737, -6.14, 13.28], [-6.21, -6.694, 13.227], [-2.329, -13.325, 13.175], [-8.918, -13.21, 13.04], [-10.037, -7.946, 13.129], [-6.486, -14.744, 13.203], [-2.339, -8.154, 13.181], [-7.21, -11.26, 13.165], [-3.066, -4.893, 13.134], [-10.54, -17.771, 13.16], [-3.696, -10.661, 13.373], [-10.76, -10.803, 13.525], [-7.349, -4.256, 13.67], [-17.761, -26.331, 15.346], [-17.778, -23.593, 15.561], [-17.788, -20.948, 15.405], [-17.814, -18.303, 15.112], [-17.8, -28.887, 15.6], [-15.532, -24.798, 14.931], [-15.506, -22.218, 15.566], [-15.501, -19.633, 15.554], [-15.513, -17.006, 15.396], [-15.514, -27.545, 15.498], [-13.295, -23.48, 15.603], [-13.232, -20.841, 14.954], [-13.173, -18.22, 15.562], [-13.184, -15.566, 15.228], [-13.264, -26.101, 15.588], [-11.069, -22.164, 15.688], [-10.957, -19.532, 15.611], [-10.939, -16.954, 14.964], [-10.988, -14.315, 15.552], [-11.016, -24.805, 15.408], [-20.082, -27.539, 15.541], [-20.003, -24.936, 15.172], [-20.146, -22.231, 15.514], [-20.144, -19.634, 15.261], [-20.088, -30.13, 15.598], [-18.598, -27.472, 17.728], [-18.573, -24.862, 17.769], [-18.595, -22.222, 17.74], [-18.596, -19.593, 17.611], [-18.593, -30.126, 17.805], [-16.312, -26.159, 17.692], [-16.313, -23.55, 17.745], [-16.32, -20.893, 17.764], [-16.339, -18.27, 17.671], [-16.296, -28.813, 17.769], [-14.054, -24.849, 17.788], [-14.039, -22.205, 17.788], [-14.029, -19.583, 17.772], [-14.029, -16.946, 17.731], [-14.034, -27.477, 17.763], [-11.765, -23.545, 17.799], [-11.774, -20.888, 17.814], [-11.741, -18.265, 17.828], [-11.763, -15.673, 17.651], [-11.741, -26.168, 17.774], [-20.874, -28.798, 17.804], [-20.845, -26.139, 17.751], [-20.87, -23.539, 17.76], [-20.874, -20.912, 17.777], [-20.867, -31.453, 17.743], [-19.347, -28.799, 19.984], [-19.347, -26.168, 19.984], [-19.347, -23.537, 19.984], [-19.347, -20.906, 19.984], [-19.347, -18.275, 19.984], [-17.069, -27.483, 19.984], [-17.069, -24.852, 19.984], [-17.069, -22.221, 19.984], [-17.069, -19.59, 19.984], [-17.069, -16.959, 19.984], [-14.79, -26.168, 19.984], [-14.79, -23.537, 19.984], [-14.79, -20.906, 19.984], [-14.79, -18.275, 19.984], [-14.79, -15.644, 19.984], [-12.512, -24.852, 19.984], [-12.512, -22.221, 19.984], [-12.512, -19.59, 19.984], [-12.512, -16.959, 19.984], [-12.512, -14.328, 19.984], [-10.233, -23.537, 19.984], [-10.233, -20.906, 19.984], [-10.233, -18.275, 19.984], [-10.233, -15.644, 19.984], [-10.233, -13.013, 19.984], [-17.828, -26.168, 22.197], [-17.828, -23.537, 22.197], [-17.828, -20.906, 22.197], [-17.828, -18.275, 22.197], [-17.828, -28.799, 22.197], [-15.55, -24.852, 22.197], [-15.55, -22.221, 22.197], [-15.55, -19.59, 22.197], [-15.55, -16.959, 22.197], [-15.55, -27.483, 22.197], [-13.271, -23.537, 22.197], [-13.271, -20.906, 22.197], [-13.271, -18.275, 22.197], [-13.271, -15.644, 22.197], [-13.271, -26.168, 22.197], [-10.993, -22.221, 22.197], [-10.993, -19.59, 22.197], [-10.993, -16.959, 22.197], [-10.993, -14.328, 22.197], [-10.993, -24.852, 22.197], [-20.107, -27.483, 22.197], [-20.107, -24.852, 22.197], [-20.107, -22.221, 22.197], [-20.107, -19.59, 22.197], [-20.107, -30.114, 22.197]]}, "structure_relaxed_by_DFT": {"cell_angstrom": [[-11.393, -6.578, 0.0], [0.0, -13.155, 0.0], [0.0, 0.0, 27.697]], "elements": ["Si", "Si", "Si", "Si", "Si", "Si", "Si", "Si", "Si", "N", "N", "N", "N", "N", "N", "N", "N", "N", "N", "N", "N", "Si", "Si", "Si", "Si", "Si", "Si", "Si", "Si", "Si", "N", "N", "N", "N", "N", "N", "N", "N", "N", "N", "N", "N", "Si", "Si", "Si", "Si", "Si", "Si", "Si", "Si", "Si", "N", "N", "N", "N", "N", "N", "N", "N", "N", "N", "N", "N", "Si", "Si", "Si", "Si", "Si", "Si", "Si", "Si", "Si", "N", "N", "N", "N", "N", "N", "N", "N", "N", "N", "N", "N", "Si", "Si", "Si", "Si", "Si", "Si", "Si", "Si", "Si", "N", "N", "N", "N", "N", "N", "N", "N", "N", "N", "N", "N", "Si", "Si", "Si", "Si", "Si", "Si", "Si", "Si", "Si", "N", "N", "N", "N", "N", "N", "N", "N", "N", "N", "N", "N", "Ir", "Ir", "Ir", "Ir", "Ir", "Ir", "Ir", "Ir", "Ir", "Ir", "Ir", "Ir", "Ir", "Ir", "Ir", "Ir", "Ir", "Ir", "Ir", "Ir", "Ir", "Ir", "Ir", "Ir", "Ir", "Ir", "Ir", "Ir", "Ir", "Ir", "Ir", "Ir", "Ir", "Ir", "Ir", "Ir", "Ir", "Ir", "Ir", "Ir", "Ir", "Ir", "Ir", "Ir", "Ir", "Ir", "Ir", "Ir", "Ir", "Ir", "Ir", "Ir", "Ir", "Ir", "Ir", "Ir", "Ir", "Ir", "Ir", "Ir", "Ir", "Ir", "Ir", "Ir", "Ir", "Ir", "Ir", "Ir", "Ir", "Ir", "Ir", "Ir", "Ir", "Ir", "Ir", "Ir", "Ir", "Ir", "Ir", "Ir", "Ir", "Ir", "Ir", "Ir", "Ir", "Ir", "Ir", "Ir", "Ir", "Ir", "Ir", "Ir", "Ir", "Ir", "Ir", "Ir", "Ir", "Ir", "Ir", "Ir"], "positions_angstrom": [[-9.816, -8.215, 6.086], [-6.018, -14.793, 6.086], [-2.221, -8.215, 6.086], [-7.814, -10.27, 6.134], [-4.016, -3.692, 6.134], [-0.219, -10.27, 6.134], [-4.377, -6.742, 6.392], [-0.58, -13.32, 6.392], [-8.175, -13.32, 6.392], [-6.296, -13.084, 6.286], [-2.498, -6.506, 6.286], [-10.093, -6.506, 6.286], [-1.145, -11.684, 6.015], [-8.74, -11.684, 6.015], [-4.943, -5.106, 6.015], [-4.094, -8.399, 5.941], [-0.297, -1.821, 5.941], [-7.892, -14.976, 5.941], [-8.386, -8.887, 5.5], [-4.589, -15.465, 5.5], [-0.791, -8.887, 5.5], [-2.264, -11.698, 7.413], [-9.859, -11.698, 7.413], [-6.061, -5.12, 7.413], [-4.04, -9.364, 7.425], [-0.243, -2.787, 7.425], [-7.838, -15.942, 7.425], [-5.423, -12.026, 7.339], [-1.625, -5.448, 7.339], [-9.22, -5.448, 7.339], [-5.864, -6.826, 7.454], [-2.066, -13.404, 7.454], [-9.661, -13.404, 7.454], [-9.985, -8.926, 7.655], [-6.187, -15.503, 7.655], [-2.39, -8.926, 7.655], [-6.574, -10.672, 7.339], [-2.776, -4.094, 7.339], [-10.371, -17.249, 7.339], [-3.914, -11.117, 7.194], [-0.117, -4.54, 7.194], [-7.712, -4.54, 7.194], [-9.186, -8.096, 8.875], [-5.388, -14.674, 8.875], [-1.591, -8.096, 8.875], [-7.383, -10.484, 8.875], [-3.586, -3.907, 8.875], [-11.181, -17.062, 8.875], [-6.216, -7.729, 8.875], [-2.419, -14.307, 8.875], [-10.014, -14.307, 8.875], [-5.204, -12.951, 8.875], [-1.406, -6.374, 8.875], [-9.002, -6.374, 8.875], [-1.372, -11.186, 8.875], [-8.967, -11.186, 8.875], [-5.17, -4.609, 8.875], [-4.816, -8.75, 8.875], [-1.019, -2.173, 8.875], [-8.614, -15.328, 8.875], [-7.595, -8.77, 8.875], [-3.797, -2.192, 8.875], [0.0, -8.77, 8.875], [-2.199, -11.652, 10.338], [-9.806, -11.615, 10.301], [-6.019, -5.073, 10.298], [-3.982, -9.237, 10.34], [-0.181, -2.661, 10.318], [-7.765, -15.859, 10.293], [-5.191, -12.009, 10.374], [-1.36, -5.407, 10.339], [-8.975, -5.402, 10.332], [-6.19, -6.783, 10.334], [-2.412, -13.394, 10.366], [-9.913, -13.357, 10.368], [-10.013, -8.509, 10.332], [-6.186, -15.175, 10.352], [-2.364, -8.578, 10.35], [-6.525, -10.925, 10.29], [-2.794, -4.426, 10.333], [-10.395, -17.562, 10.313], [-3.797, -10.981, 10.356], [0.003, -4.379, 10.263], [-7.59, -4.402, 10.241], [-9.104, -8.05, 11.7], [-5.372, -14.711, 11.796], [-1.409, -8.121, 11.696], [-7.365, -10.384, 11.692], [-3.623, -3.972, 11.805], [-11.178, -17.037, 11.788], [-6.181, -7.667, 11.845], [-2.392, -14.372, 11.831], [-9.778, -14.27, 11.845], [-5.489, -12.985, 11.775], [-1.284, -6.397, 11.734], [-8.956, -6.334, 11.746], [-1.409, -11.089, 11.772], [-8.984, -10.899, 11.577], [-5.252, -4.512, 11.728], [-4.77, -8.656, 11.788], [-1.006, -2.276, 11.809], [-8.61, -15.526, 11.757], [-7.532, -8.716, 11.853], [-3.795, -15.402, 11.944], [-11.219, -15.296, 11.924], [-2.274, -11.598, 13.233], [-9.187, -11.41, 13.217], [-5.846, -5.096, 13.228], [-3.895, -8.937, 13.265], [-11.47, -9.106, 13.287], [-7.901, -15.812, 13.31], [-6.801, -12.969, 13.006], [-2.1, -6.286, 13.261], [-9.781, -6.187, 13.292], [-6.244, -6.707, 13.218], [-2.4, -13.329, 13.17], [-8.909, -13.17, 13.045], [-10.085, -8.011, 13.111], [-6.496, -14.739, 13.188], [-2.322, -8.174, 13.161], [-7.135, -11.265, 13.161], [-3.007, -4.837, 13.167], [-10.514, -17.764, 13.165], [-3.707, -10.642, 13.344], [-10.836, -10.807, 13.476], [-7.328, -4.262, 13.635], [-17.746, -26.298, 15.342], [-17.766, -23.57, 15.493], [-17.763, -20.956, 15.366], [-17.798, -18.296, 15.125], [-17.801, -28.874, 15.508], [-15.513, -24.823, 14.941], [-15.48, -22.225, 15.496], [-15.461, -19.65, 15.48], [-15.496, -17.022, 15.374], [-15.517, -27.554, 15.434], [-13.272, -23.497, 15.488], [-13.186, -20.862, 14.898], [-13.158, -18.256, 15.516], [-13.187, -15.594, 15.302], [-13.248, -26.114, 15.541], [-11.014, -22.187, 15.615], [-10.935, -19.544, 15.54], [-10.937, -16.961, 14.946], [-10.968, -14.325, 15.493], [-11.007, -24.84, 15.341], [-20.07, -27.543, 15.455], [-19.988, -24.92, 15.165], [-20.132, -22.23, 15.476], [-20.13, -19.642, 15.278], [-20.075, -30.133, 15.493], [-18.561, -27.49, 17.645], [-18.538, -24.874, 17.681], [-18.553, -22.225, 17.675], [-18.558, -19.593, 17.561], [-18.556, -30.121, 17.727], [-16.264, -26.158, 17.609], [-16.278, -23.551, 17.662], [-16.275, -20.896, 17.67], [-16.299, -18.28, 17.6], [-16.263, -28.817, 17.677], [-14.008, -24.848, 17.718], [-13.999, -22.206, 17.685], [-13.994, -19.587, 17.691], [-13.989, -16.947, 17.657], [-14.005, -27.487, 17.684], [-11.736, -23.54, 17.718], [-11.739, -20.892, 17.726], [-11.701, -18.278, 17.755], [-11.718, -15.677, 17.592], [-11.708, -26.165, 17.696], [-20.838, -28.807, 17.715], [-20.818, -26.143, 17.661], [-20.828, -23.547, 17.691], [-20.844, -20.909, 17.687], [-20.838, -31.451, 17.65], [-19.314, -28.804, 19.913], [-19.314, -26.172, 19.913], [-19.314, -23.542, 19.913], [-19.314, -20.91, 19.913], [-19.314, -18.28, 19.913], [-17.035, -27.488, 19.913], [-17.035, -24.857, 19.913], [-17.035, -22.226, 19.913], [-17.035, -19.595, 19.913], [-17.035, -16.964, 19.913], [-14.757, -26.172, 19.913], [-14.757, -23.542, 19.913], [-14.757, -20.91, 19.913], [-14.757, -18.28, 19.913], [-14.757, -15.648, 19.913], [-12.478, -24.857, 19.913], [-12.478, -22.226, 19.913], [-12.478, -19.595, 19.913], [-12.478, -16.964, 19.913], [-12.478, -14.333, 19.913], [-10.2, -23.542, 19.913], [-10.2, -20.91, 19.913], [-10.2, -18.28, 19.913], [-10.2, -15.648, 19.913], [-10.2, -13.018, 19.913], [-17.795, -26.172, 22.127], [-17.795, -23.541, 22.127], [-17.795, -20.91, 22.127], [-17.795, -18.279, 22.127], [-17.795, -28.803, 22.127], [-15.516, -24.857, 22.127], [-15.516, -22.226, 22.127], [-15.516, -19.595, 22.127], [-15.516, -16.964, 22.127], [-15.516, -27.488, 22.127], [-13.238, -23.541, 22.127], [-13.238, -20.91, 22.127], [-13.238, -18.279, 22.127], [-13.238, -15.648, 22.127], [-13.238, -26.172, 22.127], [-10.959, -22.226, 22.127], [-10.959, -19.595, 22.127], [-10.959, -16.964, 22.127], [-10.959, -14.333, 22.127], [-10.959, -24.857, 22.127], [-20.073, -27.488, 22.127], [-20.073, -24.857, 22.127], [-20.073, -22.226, 22.127], [-20.073, -19.595, 22.127], [-20.073, -30.119, 22.127]]}, "notes_on_the_results": {"warnings": ["Relaxed from where they part, the two sides would give 2.09 J/m². The work to part is less, since a side lies lower when it's relaxed as it was first made."]}, "run_times": ["search of a film's placings with PET-MAD (226 atoms): 414 s on 16 vCPUs (AMD EPYC).", "r²SCAN+rVV10 relaxation of a slab, 5 runs (100 to 226 atoms): 94 to 1,469 s each on 16 vCPUs (AMD EPYC, Intel Xeon).", "r²SCAN+rVV10 levels of a slab (226 atoms): 136 s on 16 vCPUs (AMD EPYC)."]}